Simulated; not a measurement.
{"material": "amorphous SiO₂/largely crystalline HfO₂ with an oxide layer of 75% Pa and 25% Nb", "family": "dipole layers between amorphous silica and largely crystalline hafnia", "design": {"dopant": "Nb", "codopant": "Pa", "share": 75}, "added_cations_1e14_per_cm2": {"Nb": 1.81, "Pa": 5.44}, "method": "Learned potentials made this structure. NEP89 quenched the two films, and PET-MAD relaxed them, and then, with every mass set to 25 u, melted the middle of the stack at 5000 K, held it at 3200 K for 4.5 ps, cooled it to 1400 K in 9 ps and then to 100 K, and relaxed it. r²SCAN at 500 eV (PAW, Γ point, dipole correction) then relaxed it for up to 12 steps, towards 0.12 eV/Å. Atoms tagged 0 stayed where the potentials put them, and those tagged 2 moved as one body. The undoped stacks' and crystalline oxides' values were calculated beforehand in the DFT code, with the same PAW files. A threshold shift is the vacuum step of a blank, which is the same stack with a layer of HfO₂, less this stack's.", "check_against_measurements": "This method missed its check: for six elements, differences between mean shifts were 0.32 V off, where 0.25 was allowed and predicting no change gives 0.44. That supports a large change's direction, and not its size. The other quantities are unchecked. No measured shift was compared for Nb. No measured shift was compared for Pa.", "limits": "There is no silicon channel, gate metal or fixed charge, and the layer was put at the interface by hand. The potentials have no explicit long-range electrostatics. PET-MAD's energies favour large dipoles more than r²SCAN's do, so it probably exaggerates differences between layers. The slab's free faces can set its gap. The melt's height is fixed by an assumed volume for each oxide, which the added thickness mostly repeats.", "note": "This is one small glass. Its step scatters from glass to glass by 0.6 to 1.2 V, depending on the layer, so only the mean of many is a prediction. A state's shares are as the DFT code divides it among the atoms, and another division would give other shares.", "zero_of_the_shifts": "The blank only adds HfO₂ to HfO₂, which should shift nothing, yet its vacuum step lies 0.26 ± 0.05 V from that of the stack with no layer, for an unknown cause. So the zero of these shifts is unsure by about that much, and those from the blank were mostly more negative than the measured ones. This layer's mean shift is negative from the blank and positive from the stack with no layer, so the calculation doesn't show which way it moves a threshold.", "threshold_shift_of_all_cells_V": {"mean": -0.155, "standard_error": 0.06, "cells": 128, "mean_from_the_stack_with_no_layer": 0.11}, "r2SCAN": {"vacuum_step_hafnia_less_silica_eV": -1.029, "slab_gap_eV": 2.97, "highest_filled_state_shares": {"Si": 0.0, "O": 0.95, "Hf": 0.04, "Pa": 0.0, "Nb": 0.0}, "lowest_empty_state_shares": {"Si": 0.0, "O": 0.11, "Hf": 0.0, "Pa": 0.89, "Nb": 0.0}, "threshold_shift_V": -0.587, "largest_force_left_eV_per_angstrom": 0.111, "dopants": {"Nb": {"effective_coordination_number": 4.26, "oxygen_bond_angstrom": 1.875, "share_of_its_oxygens_on_Si": 0.44, "share_of_its_oxygens_on_Hf": 0.33}, "Pa": {"effective_coordination_number": 6.13, "oxygen_bond_angstrom": 2.208, "share_of_its_oxygens_on_Si": 0.15, "share_of_its_oxygens_on_Hf": 0.67}}, "Si_O_Si_bridges": 44, "oxygens_on_one_Si": 8, "O_O_bonds": 0}, "structure_from_the_learned_potentials": {"cell_angstrom": [10.5, 10.5, 30.0], "elements": "Si O Si O O O O O O Si O O O O Si Si O Si O Si O O O O Si O Si Si O O Si O O Si Si Si O O O Si O Si O O O Si Si Si Si O O O O O O O O O O O Si Si O O Si O O Si O O O O Hf O O O O O O O O O O O Hf Hf Hf O Hf O O O O O Hf Hf O O Hf O Hf O O O Hf O O O O Hf Hf O O Hf O O O O Hf Hf O O Hf Hf O O Hf O O Hf O O O Hf Hf O O O Hf O Hf O Hf O O O O O O Pa O O O O Pa Pa O O Nb O O O Pa Pa O Pa O O O O O Nb", "tags": "1110101011001010111000011000011000001001101011011110011011100010000111001111212221121112122211122121222212112221222121112112111221111221122122221111111111111111111111111111", "positions_angstrom": [[4.899, 9.464, 11.603], [2.091, 2.163, 10.515], [3.644, 8.455, 14.369], [9.895, 1.526, 6.313], [5.911, 8.79, 18.554], [2.95, 8.216, 5.59], [2.908, 6.998, 14.509], [3.954, 6.67, 9.015], [9.171, 3.322, 14.426], [1.733, 2.5, 13.358], [7.539, 0.433, 5.544], [5.524, 9.154, 5.515], [2.447, 9.502, 14.743], [8.316, 4.594, 7.956], [7.826, 9.406, 11.618], [4.426, 3.384, 8.838], [7.475, 8.564, 16.205], [6.966, 5.327, 8.712], [10.205, 1.128, 10.335], [0.412, 2.685, 6.855], [1.203, 8.597, 7.502], [1.874, 0.763, 8.48], [1.94, 2.366, 6.439], [6.349, 6.849, 8.317], [8.285, 6.16, 11.439], [10.326, 4.081, 6.29], [7.068, 9.426, 5.986], [8.041, 10.284, 8.585], [0.317, 2.795, 8.484], [5.175, 8.552, 10.265], [9.669, 1.308, 11.873], [9.375, 7.399, 7.536], [2.1, 6.208, 7.085], [9.219, 7.242, 5.918], [4.06, 9.236, 6.245], [2.875, 1.327, 7.29], [5.668, 6.262, 18.762], [3.12, 4.274, 8.51], [8.546, 5.795, 5.593], [8.142, 3.622, 13.192], [6.372, 9.74, 12.272], [1.636, 7.568, 6.312], [8.064, 7.779, 11.701], [5.764, 4.244, 8.485], [6.614, 3.448, 13.697], [3.552, 1.872, 11.183], [8.265, 1.59, 6.421], [5.054, 7.807, 8.807], [0.604, 6.772, 10.596], [4.554, 2.865, 10.381], [7.677, 9.933, 10.084], [0.289, 7.352, 5.386], [3.415, 0.221, 6.246], [9.804, 5.938, 10.964], [4.074, 8.727, 12.807], [9.588, 9.929, 8.249], [7.333, 5.554, 10.275], [4.13, 0.342, 11.168], [8.985, 10.356, 12.257], [7.849, 1.303, 8.0], [10.303, 8.498, 8.299], [2.657, 5.803, 8.559], [1.444, 5.869, 9.583], [7.112, 9.356, 7.618], [8.732, 4.411, 6.412], [4.313, 8.902, 7.796], [8.168, 8.371, 5.384], [0.96, 1.687, 9.473], [3.229, 2.287, 12.713], [0.122, 8.136, 9.853], [4.19, 2.051, 7.936], [7.878, 3.098, 5.919], [6.053, 7.387, 16.871], [4.267, 8.594, 20.708], [2.619, 8.807, 18.873], [7.381, 1.012, 14.882], [0.681, 4.415, 24.615], [4.818, 1.886, 15.473], [4.183, 4.416, 24.615], [0.682, 9.665, 24.616], [9.434, 2.006, 22.606], [4.147, 0.826, 20.98], [2.487, 6.039, 18.902], [7.683, 9.664, 24.615], [0.951, 10.012, 18.934], [4.117, 4.857, 19.246], [4.228, 10.043, 19.248], [4.184, 9.664, 24.615], [2.355, 7.429, 20.428], [5.933, 9.981, 22.796], [5.931, 2.008, 22.606], [9.434, 9.981, 22.795], [4.31, 0.119, 17.203], [3.349, 3.97, 16.058], [9.297, 7.507, 16.803], [2.432, 8.514, 24.186], [4.179, 7.224, 24.553], [0.687, 6.16, 20.938], [9.434, 3.264, 24.188], [8.766, 8.26, 18.666], [4.183, 5.849, 23.085], [7.685, 4.415, 24.616], [7.685, 7.222, 24.556], [4.184, 1.974, 24.562], [9.334, 7.302, 20.463], [2.432, 4.733, 22.797], [7.569, 8.733, 20.776], [5.962, 0.763, 19.137], [9.434, 4.728, 22.793], [5.933, 3.264, 24.189], [9.434, 8.513, 24.187], [7.752, 0.969, 20.913], [0.683, 7.222, 24.559], [4.184, 0.602, 23.09], [2.427, 7.26, 22.602], [4.189, 6.066, 20.933], [0.684, 1.974, 24.561], [7.45, 3.411, 16.539], [5.958, 7.478, 20.492], [7.709, 10.042, 19.214], [2.435, 2.011, 22.607], [9.168, 3.077, 18.651], [9.565, 2.005, 20.419], [2.433, 3.266, 24.19], [0.78, 0.882, 20.937], [9.591, 0.408, 19.168], [2.441, 2.251, 20.514], [5.934, 4.732, 22.797], [5.934, 7.257, 22.604], [5.866, 2.115, 20.575], [7.568, 6.171, 20.944], [7.704, 6.138, 17.005], [4.222, 3.374, 20.643], [7.684, 0.599, 23.088], [0.682, 5.851, 23.086], [7.844, 0.594, 17.333], [9.3, 5.692, 19.17], [7.683, 1.972, 24.558], [0.684, 0.601, 23.089], [2.65, 3.434, 18.681], [7.685, 5.848, 23.086], [9.436, 7.257, 22.604], [5.933, 8.514, 24.185], [2.434, 9.985, 22.798], [5.4, 5.911, 15.679], [3.928, 5.253, 12.559], [0.682, 3.358, 20.345], [1.459, 4.117, 13.403], [0.122, 5.938, 16.967], [2.627, 2.118, 16.742], [0.597, 3.098, 16.932], [5.43, 3.781, 18.081], [2.557, 0.889, 19.052], [8.6, 2.534, 12.035], [0.625, 4.678, 18.493], [6.058, 0.151, 16.06], [4.892, 8.567, 15.413], [7.214, 3.532, 20.328], [0.706, 9.601, 15.556], [0.32, 8.808, 17.332], [0.507, 1.664, 12.711], [1.515, 6.947, 11.922], [9.051, 2.045, 16.115], [5.41, 3.904, 15.401], [8.164, 5.2, 12.731], [7.469, 4.574, 18.531], [1.898, 1.868, 14.817], [10.172, 8.143, 15.048], [1.267, 0.44, 17.009], [10.014, 0.41, 15.055], [0.547, 8.57, 20.332], [2.406, 5.767, 13.156]]}, "structure_after_r2SCAN": {"cell_angstrom": [10.5, 10.5, 30.0], "elements": "Si O Si O O O O O O Si O O O O Si Si O Si O Si O O O O Si O Si Si O O Si O O Si Si Si O O O Si O Si O O O Si Si Si Si O O O O O O O O O O O Si Si O O Si O O Si O O O O Hf O O O O O O O O O O O Hf Hf Hf O Hf O O O O O Hf Hf O O Hf O Hf O O O Hf O O O O Hf Hf O O Hf O O O O Hf Hf O O Hf Hf O O Hf O O Hf O O O Hf Hf O O O Hf O Hf O Hf O O O O O O Pa O O O O Pa Pa O O Nb O O O Pa Pa O Pa O O O O O Nb", "tags": "1110101011001010111000011000011000001001101011011110011011100010000111001111212221121112122211122121222212112221222121112112111221111221122122221111111111111111111111111111", "positions_angstrom": [[4.874, 9.447, 11.582], [2.096, 2.178, 10.511], [3.48, 8.415, 14.292], [9.895, 1.526, 6.313], [5.761, 8.718, 18.529], [2.95, 8.216, 5.59], [2.867, 6.904, 14.421], [3.954, 6.67, 9.015], [8.999, 3.415, 14.526], [1.748, 2.425, 13.386], [7.539, 0.433, 5.544], [5.524, 9.154, 5.515], [2.237, 9.413, 14.618], [8.316, 4.594, 7.956], [7.807, 9.404, 11.61], [4.426, 3.384, 8.838], [7.248, 8.569, 16.128], [6.955, 5.322, 8.713], [10.237, 1.103, 10.352], [0.412, 2.685, 6.855], [1.203, 8.597, 7.502], [1.874, 0.763, 8.48], [1.94, 2.366, 6.439], [6.353, 6.847, 8.3], [8.264, 6.166, 11.372], [10.326, 4.081, 6.29], [7.068, 9.426, 5.986], [8.041, 10.284, 8.585], [0.317, 2.795, 8.484], [5.177, 8.542, 10.255], [9.707, 1.278, 11.887], [9.375, 7.399, 7.536], [2.1, 6.208, 7.085], [9.219, 7.242, 5.918], [4.06, 9.236, 6.245], [2.875, 1.327, 7.29], [5.454, 6.154, 18.629], [3.12, 4.274, 8.51], [8.546, 5.795, 5.593], [8.175, 3.67, 13.145], [6.343, 9.716, 12.273], [1.636, 7.568, 6.312], [8.065, 7.782, 11.668], [5.764, 4.244, 8.485], [6.578, 3.534, 13.401], [3.555, 1.864, 11.168], [8.265, 1.59, 6.421], [5.056, 7.799, 8.797], [0.53, 6.769, 10.545], [4.561, 2.859, 10.379], [7.664, 9.953, 10.086], [0.289, 7.352, 5.386], [3.415, 0.221, 6.246], [9.695, 5.924, 10.688], [4.003, 8.716, 12.76], [9.588, 9.929, 8.249], [7.227, 5.537, 10.3], [4.129, 0.334, 11.14], [8.958, 10.36, 12.267], [7.849, 1.303, 8.0], [10.303, 8.498, 8.299], [2.657, 5.803, 8.559], [1.478, 5.894, 9.613], [7.112, 9.356, 7.618], [8.732, 4.411, 6.412], [4.313, 8.902, 7.796], [8.168, 8.371, 5.384], [0.965, 1.688, 9.471], [3.235, 2.248, 12.709], [0.129, 8.173, 9.85], [4.19, 2.051, 7.936], [7.878, 3.098, 5.919], [5.893, 7.267, 16.792], [4.107, 8.587, 20.661], [2.434, 8.847, 18.854], [7.243, 1.28, 14.911], [0.518, 4.396, 24.532], [4.695, 1.79, 15.342], [4.02, 4.397, 24.532], [0.519, 9.646, 24.533], [9.271, 1.987, 22.523], [3.992, 0.85, 20.899], [2.332, 6.024, 18.853], [7.519, 9.644, 24.532], [0.776, 10.079, 18.9], [3.958, 4.796, 19.292], [4.086, 10.05, 19.223], [4.021, 9.645, 24.532], [2.184, 7.434, 20.36], [5.77, 9.962, 22.713], [5.768, 1.989, 22.523], [9.271, 9.962, 22.712], [4.229, 0.186, 17.186], [3.679, 3.902, 16.368], [9.156, 7.528, 16.741], [2.269, 8.495, 24.103], [4.016, 7.205, 24.47], [0.552, 6.177, 20.876], [9.27, 3.245, 24.105], [8.655, 8.302, 18.601], [4.02, 5.83, 23.002], [7.522, 4.396, 24.533], [7.522, 7.203, 24.473], [4.021, 1.955, 24.479], [9.218, 7.333, 20.389], [2.269, 4.714, 22.714], [7.427, 8.632, 20.712], [5.826, 0.703, 19.2], [9.27, 4.709, 22.71], [5.77, 3.245, 24.106], [9.27, 8.494, 24.104], [7.645, 0.815, 20.868], [0.52, 7.203, 24.477], [4.021, 0.583, 23.007], [2.264, 7.241, 22.519], [4.03, 6.074, 20.861], [0.52, 1.954, 24.478], [7.107, 3.5, 16.614], [5.768, 7.471, 20.387], [7.556, 10.03, 19.19], [2.272, 1.992, 22.524], [9.067, 3.219, 18.394], [9.318, 2.076, 20.335], [2.27, 3.247, 24.107], [0.604, 0.845, 20.839], [9.402, 0.546, 18.958], [2.254, 2.25, 20.483], [5.771, 4.712, 22.714], [5.771, 7.238, 22.521], [5.742, 2.211, 20.476], [7.343, 6.046, 20.719], [7.576, 6.2, 17.112], [3.979, 3.398, 20.786], [7.521, 0.58, 23.005], [0.519, 5.832, 23.003], [7.512, 0.576, 17.261], [9.261, 5.726, 19.119], [7.52, 1.953, 24.475], [0.521, 0.582, 23.006], [2.542, 3.425, 18.687], [7.522, 5.829, 23.003], [9.273, 7.238, 22.521], [5.77, 8.495, 24.102], [2.271, 9.966, 22.715], [5.466, 5.816, 15.479], [3.729, 5.245, 12.312], [0.478, 3.337, 20.234], [1.42, 4.031, 13.421], [-0.059, 5.945, 16.853], [2.677, 1.998, 16.799], [0.666, 3.066, 16.909], [5.547, 3.532, 18.836], [2.426, 0.915, 18.98], [8.723, 2.568, 12.05], [0.551, 4.668, 18.365], [5.954, 0.056, 15.89], [4.688, 8.565, 15.381], [7.553, 3.288, 20.447], [0.536, 9.675, 15.51], [0.166, 8.843, 17.249], [0.553, 1.534, 12.753], [1.269, 6.924, 11.97], [8.807, 2.144, 16.227], [5.408, 3.791, 15.146], [8.318, 5.243, 12.695], [7.406, 4.659, 18.728], [1.948, 1.853, 14.858], [9.933, 8.271, 14.985], [1.273, 0.37, 16.953], [9.845, 0.575, 15.2], [0.358, 8.583, 20.246], [2.269, 5.716, 13.07]]}, "run_times": ["melt and quench of 2 cells with the learned potential PET-MAD, 64 runs (172 atoms): 2,257 to 5,533 s each on 4 vCPUs (AMD EPYC, Intel Xeon).", "r²SCAN relaxation, 128 runs (172 atoms): 308 to 2,374 s each on 16 vCPUs (AMD EPYC, Intel Xeon).", "HSE06 single point, 4 runs (172 atoms): 555 to 691 s each on 16 vCPUs (AMD EPYC)."]}